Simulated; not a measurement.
{"material": "amorphous SiO₂/largely crystalline HfO₂ with an oxide layer of 50% Pa and 50% Ta, at 3.6×10¹⁴ cations/cm²", "family": "thinner and thicker dipole layers between amorphous silica and largely crystalline hafnia", "design": {"dopant": "Ta", "codopant": "Pa", "share": 50, "cations": 4}, "added_cations_1e14_per_cm2": {"Pa": 1.81, "Ta": 1.81}, "method": "Learned potentials made this structure. NEP89 quenched the two films, and PET-MAD relaxed them, and then, with every mass set to 25 u, melted the middle of the stack at 5000 K, held it at 3200 K for 4.5 ps, cooled it to 1400 K in 9 ps and then to 100 K, and relaxed it. r²SCAN at 500 eV (PAW, Γ point, dipole correction) then relaxed it for up to 12 steps, towards 0.12 eV/Å. Atoms tagged 0 stayed where the potentials put them, and those tagged 2 moved as one body. The undoped stacks' and crystalline oxides' values were calculated beforehand in the DFT code, with the same PAW files. A threshold shift is the vacuum step of a blank, which is the same stack with a layer of HfO₂, less this stack's. The blank's layer has as many cations as this one. What HSE06 adds to the blank is taken from a blank with eight. No cell was tested for whether bonds still join the silica to the hafnia.", "check_against_measurements": "At this dose the method failed its check. With La, Al and Y, mean shifts from the blank were 0.165 V off, where predicting no shift gives 0.166, though the three came out in the measured order. From the stack with no layer, which wasn't the check's zero, they were 0.05 V off. The measured values were interpolated or scaled from other doses, and the other elements and quantities are unchecked at this one. No measured shift was compared for Pa. Measured with Ta alone, in other stacks: about +0.1 V from a cap of unknown dose (Sato et al., VLSI Symposium 2008).", "limits": "There is no silicon channel, gate metal or fixed charge, and the layer was put at the interface by hand. The potentials have no explicit long-range electrostatics. PET-MAD's energies favour large dipoles more than r²SCAN's do, so it probably exaggerates differences between layers. The slab's free faces can set its gap. The melt's height is fixed by an assumed volume for each oxide, which the added thickness mostly repeats.", "note": "This is one small glass. Its step scatters from glass to glass by 0.6 to 1.2 V, depending on the layer, so only the mean of many is a prediction. A state's shares are as the DFT code divides it among the atoms, and another division would give other shares.", "zero_of_the_shifts": "The blank only adds HfO₂ to HfO₂, which should shift nothing, yet its vacuum step lies 0.21 ± 0.05 V from that of the stack with no layer, for an unknown cause. So the zero of these shifts is unsure by about that much, and those from the blank were mostly more negative than the measured ones.", "threshold_shift_of_all_cells_V": {"mean": -0.216, "standard_error": 0.064, "cells": 125, "mean_from_the_stack_with_no_layer": -0.003}, "r2SCAN": {"vacuum_step_hafnia_less_silica_eV": -1.734, "slab_gap_eV": 3.229, "highest_filled_state_shares": {"O": 0.95, "Si": 0.0, "Hf": 0.04, "Ta": 0.0, "Pa": 0.0}, "lowest_empty_state_shares": {"O": 0.15, "Si": 0.0, "Hf": 0.01, "Ta": 0.01, "Pa": 0.84}, "threshold_shift_V": -0.741, "largest_force_left_eV_per_angstrom": 0.277, "dopants": {"Pa": {"effective_coordination_number": 4.62, "oxygen_bond_angstrom": 2.149, "share_of_its_oxygens_on_Si": 0.5, "share_of_its_oxygens_on_Hf": 0.5}, "Ta": {"effective_coordination_number": 4.5, "oxygen_bond_angstrom": 1.907, "share_of_its_oxygens_on_Si": 0.5, "share_of_its_oxygens_on_Hf": 0.3}}, "Si_O_Si_bridges": 42, "oxygens_on_one_Si": 12, "O_O_bonds": 0}, "structure_from_the_learned_potentials": {"cell_angstrom": [10.5, 10.5, 28.0], "elements": "O O O O O O Si Si Si O O O Si O Si Si Si Si O O O O O Si O O O Si O O Si O O O Si O O O Si O O Si O O O O O Si Si O Si O O O O O Si O O Si O Si O Si Si Si O O Si O O O O Hf Hf O Hf Hf O O Hf O O O Hf O O O O O O O Hf O Hf O O O O O Hf Hf O O O Hf Hf Hf O Hf O Hf O O O Hf O Hf O O O O O Hf O O O O O Hf O O Hf O Hf O O O Hf O O Hf Hf O Ta O O O O O O O Pa Ta Pa O O O", "tags": "11001100000011010001100001110101101101101100000100001011100001010101011112222112122221212122212121222122211211112112121221211112221211111111221211111111111111", "positions_angstrom": [[0.873, 5.882, 11.899], [3.185, 5.489, 10.641], [2.245, 6.961, 5.877], [9.739, 0.756, 5.09], [0.45, 1.163, 10.852], [6.437, 0.13, 10.42], [4.377, 3.445, 6.658], [8.325, 4.834, 6.439], [2.793, 5.748, 6.805], [3.972, 4.904, 6.026], [1.731, 2.239, 8.729], [9.006, 8.667, 5.418], [3.402, 0.004, 11.256], [4.524, 9.706, 12.165], [6.05, 4.673, 8.667], [6.87, 0.976, 11.725], [5.438, 9.182, 6.495], [8.047, 7.608, 6.215], [8.058, 1.578, 6.861], [2.961, 1.589, 11.263], [4.224, 7.837, 10.448], [2.16, 9.079, 7.628], [0.265, 2.458, 6.667], [9.608, 6.411, 8.45], [4.755, 3.789, 8.219], [7.031, 4.043, 9.809], [5.395, 1.635, 18.673], [0.535, 10.064, 11.151], [3.973, 8.956, 5.819], [9.231, 4.301, 11.499], [6.451, 1.424, 6.739], [7.899, 2.15, 11.32], [2.808, 4.322, 13.097], [10.213, 9.863, 7.298], [9.807, 5.808, 11.516], [1.428, 3.635, 10.905], [1.187, 9.284, 5.22], [5.52, 6.019, 9.334], [9.57, 4.262, 15.331], [9.506, 5.06, 7.551], [9.453, 6.294, 10.016], [2.137, 4.842, 11.721], [5.422, 9.258, 8.138], [1.712, 4.614, 7.277], [3.032, 2.526, 6.545], [6.487, 8.022, 6.088], [5.645, 2.652, 6.027], [3.988, 6.455, 9.624], [9.346, 2.083, 6.001], [3.34, 6.514, 8.118], [2.411, 8.58, 6.092], [6.914, 4.845, 7.286], [5.782, 1.712, 12.678], [8.411, 7.38, 7.824], [0.345, 9.365, 9.728], [9.949, 9.416, 12.143], [1.669, 2.153, 10.388], [0.404, 7.352, 8.221], [8.251, 6.157, 5.502], [1.647, 2.975, 7.299], [6.047, 0.08, 5.935], [5.097, 8.203, 11.777], [5.942, 1.275, 8.272], [7.725, 3.758, 11.256], [10.173, 9.781, 5.676], [5.428, 0.023, 9.146], [8.738, 3.546, 5.517], [3.933, 10.492, 9.719], [0.667, 8.96, 8.241], [6.902, 4.393, 12.522], [2.042, 9.705, 11.62], [2.921, 5.413, 15.814], [5.493, 9.303, 19.107], [1.954, 4.465, 21.377], [8.951, 4.459, 21.383], [0.202, 0.324, 21.086], [0.207, 7.049, 22.479], [7.353, 8.266, 18.826], [9.031, 9.567, 19.209], [7.205, 5.574, 21.098], [9.05, 0.379, 17.62], [7.205, 0.325, 21.092], [5.456, 5.905, 22.91], [0.186, 3.045, 20.894], [3.703, 1.796, 22.478], [7.067, 4.212, 17.315], [1.952, 0.656, 22.896], [0.415, 4.998, 14.829], [5.45, 3.093, 22.863], [1.862, 9.341, 19.315], [1.962, 8.349, 22.842], [3.721, 8.298, 20.89], [0.198, 1.797, 22.478], [6.744, 8.285, 11.505], [3.712, 7.051, 22.478], [5.343, 3.668, 14.682], [8.957, 8.346, 22.856], [6.926, 6.709, 17.722], [1.958, 5.909, 22.902], [1.945, 3.095, 22.844], [5.457, 9.71, 21.374], [0.255, 8.183, 18.56], [8.953, 0.651, 22.903], [3.706, 0.325, 21.084], [5.462, 8.347, 22.853], [7.125, 2.85, 18.74], [5.66, 0.18, 17.317], [5.456, 4.46, 21.386], [10.185, 6.835, 16.954], [3.647, 2.971, 18.824], [1.886, 4.072, 19.195], [5.277, 5.364, 17.357], [5.448, 0.65, 22.901], [7.41, 1.557, 16.973], [7.578, 8.142, 14.244], [7.201, 1.797, 22.485], [2.243, 1.583, 18.498], [8.952, 9.71, 21.376], [2.464, 1.914, 15.528], [8.96, 5.903, 22.907], [3.711, 3.046, 20.897], [0.213, 9.668, 17.145], [3.709, 5.573, 21.093], [1.888, 0.576, 16.864], [7.376, 9.556, 17.247], [5.437, 4.183, 19.285], [7.632, 0.032, 12.829], [8.944, 3.094, 22.861], [7.199, 3.044, 20.9], [1.955, 9.714, 21.37], [9.033, 7.067, 19.101], [0.203, 5.571, 21.092], [3.55, 8.401, 18.672], [8.822, 2.974, 14.681], [0.132, 3.024, 18.661], [8.371, 5.418, 15.394], [0.106, 1.632, 17.138], [5.521, 6.261, 15.562], [8.66, 5.642, 17.665], [1.541, 7.831, 14.797], [0.201, 8.296, 20.893], [7.209, 7.05, 22.485], [3.309, 3.677, 14.949], [7.211, 8.295, 20.895], [8.224, 8.662, 12.622], [9.928, 4.064, 16.963], [8.896, 6.766, 12.475], [5.054, 7.047, 12.902], [1.977, 7.416, 17.667], [5.462, 0.792, 15.417], [8.96, 4.292, 19.242], [8.938, 1.773, 19.057], [6.753, 2.107, 14.562], [1.35, 6.5, 15.887], [6.672, 6.044, 13.969], [4.388, 6.661, 18.48], [3.688, 9.923, 17.215], [4.139, 3.646, 17.046]]}, "structure_after_r2SCAN": {"cell_angstrom": [10.5, 10.5, 28.0], "elements": "O O O O O O Si Si Si O O O Si O Si Si Si Si O O O O O Si O O O Si O O Si O O O Si O O O Si O O Si O O O O O Si Si O Si O O O O O Si O O Si O Si O Si Si Si O O Si O O O O Hf Hf O Hf Hf O O Hf O O O Hf O O O O O O O Hf O Hf O O O O O Hf Hf O O O Hf Hf Hf O Hf O Hf O O O Hf O Hf O O O O O Hf O O O O O Hf O O Hf O Hf O O O Hf O O Hf Hf O Ta O O O O O O O Pa Ta Pa O O O", "tags": "11001100000011010001100001110101101101101100000100001011100001010101011112222112122221212122212121222122211211112112121221211112221211111111221211111111111111", "positions_angstrom": [[0.692, 6.015, 11.784], [3.084, 5.587, 10.612], [2.245, 6.961, 5.877], [9.739, 0.756, 5.09], [0.316, 1.242, 10.804], [6.341, 0.113, 10.468], [4.377, 3.445, 6.658], [8.325, 4.834, 6.439], [2.793, 5.748, 6.805], [3.972, 4.904, 6.026], [1.731, 2.239, 8.729], [9.006, 8.667, 5.418], [3.28, 0.156, 11.202], [4.371, 9.833, 12.125], [6.05, 4.673, 8.667], [6.726, 1.002, 11.785], [5.438, 9.182, 6.495], [8.047, 7.608, 6.215], [8.058, 1.578, 6.861], [2.821, 1.732, 11.238], [4.17, 7.939, 10.335], [2.16, 9.079, 7.628], [0.265, 2.458, 6.667], [9.608, 6.411, 8.45], [4.755, 3.789, 8.219], [7.014, 4.049, 9.815], [4.477, 1.694, 18.334], [0.419, 10.143, 11.12], [3.973, 8.956, 5.819], [9.034, 4.36, 11.668], [6.451, 1.424, 6.739], [7.743, 2.176, 11.371], [2.387, 4.334, 12.915], [10.213, 9.863, 7.298], [9.617, 5.856, 11.499], [1.198, 3.769, 10.677], [1.187, 9.284, 5.22], [5.49, 5.997, 9.388], [9.02, 4.159, 15.114], [9.506, 5.06, 7.551], [9.297, 6.224, 9.975], [1.902, 4.953, 11.527], [5.422, 9.258, 8.138], [1.712, 4.614, 7.277], [3.032, 2.526, 6.545], [6.487, 8.022, 6.088], [5.645, 2.652, 6.027], [3.965, 6.497, 9.606], [9.346, 2.083, 6.001], [3.34, 6.514, 8.118], [2.411, 8.58, 6.092], [6.914, 4.845, 7.286], [5.614, 1.759, 12.692], [8.411, 7.38, 7.824], [0.295, 9.387, 9.717], [9.831, 9.523, 12.129], [1.524, 2.242, 10.345], [0.404, 7.352, 8.221], [8.251, 6.157, 5.502], [1.647, 2.975, 7.299], [6.047, 0.08, 5.935], [4.846, 8.314, 11.76], [5.942, 1.275, 8.272], [7.557, 3.776, 11.323], [10.173, 9.781, 5.676], [5.39, 0.039, 9.142], [8.738, 3.546, 5.517], [3.874, 10.618, 9.686], [0.667, 8.96, 8.241], [6.583, 4.443, 12.487], [1.939, 9.839, 11.586], [2.398, 5.698, 15.591], [4.583, 9.382, 18.806], [1.023, 4.517, 21.035], [8.02, 4.511, 21.041], [-0.729, 0.376, 20.744], [-0.724, 7.101, 22.137], [6.404, 8.267, 18.484], [8.087, 9.584, 18.874], [6.274, 5.626, 20.756], [8.12, 0.378, 17.304], [6.274, 0.377, 20.75], [4.525, 5.957, 22.568], [-0.745, 3.098, 20.552], [2.772, 1.848, 22.136], [6.174, 4.136, 16.806], [1.021, 0.708, 22.554], [-0.01, 4.776, 14.723], [4.52, 3.145, 22.521], [0.936, 9.428, 18.963], [1.031, 8.401, 22.5], [2.79, 8.35, 20.548], [-0.733, 1.849, 22.136], [6.508, 8.154, 11.796], [2.781, 7.103, 22.136], [4.507, 4.009, 14.564], [8.027, 8.398, 22.514], [6.041, 6.56, 17.6], [1.027, 5.961, 22.56], [1.015, 3.147, 22.502], [4.526, 9.762, 21.032], [-0.647, 8.231, 18.22], [8.023, 0.703, 22.561], [2.776, 0.377, 20.742], [4.531, 8.399, 22.511], [6.227, 2.917, 18.408], [4.723, 0.272, 16.945], [4.526, 4.512, 21.044], [9.432, 6.754, 16.659], [2.737, 3.013, 18.518], [0.989, 4.143, 18.883], [4.351, 5.451, 16.871], [4.518, 0.702, 22.559], [6.537, 1.58, 16.693], [7.57, 8.145, 14.324], [6.27, 1.849, 22.143], [1.256, 1.674, 18.197], [8.022, 9.762, 21.034], [1.533, 1.979, 15.282], [8.029, 5.955, 22.565], [2.78, 3.098, 20.555], [-0.734, 9.656, 16.788], [2.778, 5.625, 20.751], [0.949, 0.612, 16.55], [6.398, 9.563, 16.909], [4.542, 4.259, 18.896], [7.438, -0.001, 12.833], [8.014, 3.146, 22.519], [6.268, 3.096, 20.558], [1.024, 9.767, 21.028], [8.153, 7.126, 18.705], [-0.728, 5.623, 20.75], [2.68, 8.505, 18.369], [8.246, 2.866, 14.53], [-0.705, 2.957, 18.38], [7.816, 5.325, 15.058], [-0.826, 1.609, 16.829], [5.164, 6.511, 15.293], [7.827, 5.641, 17.333], [0.623, 7.881, 14.525], [-0.73, 8.348, 20.551], [6.278, 7.103, 22.143], [2.405, 3.788, 14.791], [6.28, 8.347, 20.553], [8.144, 8.729, 12.707], [9.191, 4.069, 16.765], [8.716, 6.852, 12.394], [4.504, 7.162, 12.834], [1.135, 7.514, 17.364], [4.52, 1.224, 15.222], [7.971, 4.32, 18.903], [8.029, 1.791, 18.742], [5.998, 2.581, 14.638], [0.658, 6.578, 15.669], [6.255, 6.282, 13.699], [3.541, 6.811, 17.996], [2.779, 10.015, 16.893], [3.185, 3.694, 16.754]]}, "run_times": ["melt and quench of 2 cells with the learned potential PET-MAD, 64 runs (158 atoms): 1,996 to 6,061 s each on 4 vCPUs (AMD EPYC, Intel Xeon).", "r²SCAN relaxation, 128 runs (158 atoms): 222 to 3,724 s each on 16 vCPUs (AMD EPYC, Intel Xeon).", "HSE06 single point, 4 runs (158 atoms): 370 to 707 s each on 16 vCPUs (AMD EPYC, Intel Xeon)."]}